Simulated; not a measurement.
{"formula": "CsMgPuSe3", "space_group": "Cmcm", "property": "orbital make-up of the electronic states", "method": {"name": "r²SCAN+rVV10, with Löwdin's projections of the states", "program": "our DFT code", "known_error": "In our tests on 61 crystals, our DFT code and VASP agreed within 0.05 eV on a centre and 1 point on a share nine times in ten, but another choice of orbitals often changes a share by 10 to 60% of itself, and typically moves a centre by 0.1 eV, or by 0.3 for an early metal's d and 0.7 for a metal's p."}, "notes": ["Our DFT code projects the states on free atoms' orbitals, made orthogonal by Löwdin's method, and our own script averages over energy, so counts and shares are approximate.", "A shell's centre is the mean energy of the middle 80% of its filled states, over all its element's atoms, and its marks are the means around their 10% and 90% points. Its count includes its share of the bonds, so a formally empty shell has one too.", "Energies are from the valence-band top, and states are counted down to −12 eV, or −17 for Cs 5p, Pu 6d and Se 4p. A shell may have gaps between its marks, so its centre is a mean and needn't be a level. Weight in a distant band can pull a mark far out, and the centre too.", "In reality the 5f states of Pu are much changed by spin–orbit coupling and by correlation, which are left out, so their figures are only a rough guide.", "The shares of the highest filled and the lowest empty state are means over any states that are degenerate with them. Those within 0.3 eV can differ, since a flatter band nearby can outweigh that state.", "The rest of the states lies in shells that aren't named, such as most elements' outer s, or in no orbital, as between the atoms. Most metals' empty p shells aren't projected on, so their neighbours' counts and shares take in part of that weight.", "The empty d shell of Cs isn't projected on, so the other atoms' shares take in part of that weight.", "The d shell of Pu is wide enough to take in part of the neighbours' states, so its weight in the filled states can be too high.", "These states are calculated without spin–orbit coupling, which would split Cs 5p and Se 4p.", "The remaining notes are on the crystal's structure and ground state.", "A partly filled 5f shell has several states in r²SCAN, and a calculation can end in one that is up to 0.1 eV per atom above the lowest, with another gap and another ranking of the magnetic orders.", "r²SCAN puts the filled 5f levels of plutonium too high and the empty ones too low, so the real gap may be much wider than r²SCAN's.", "With spin–orbit coupling a gap in r²SCAN+rVV10 is usually too narrow, so it needn't be nearer the real one than the gap without.", "r²SCAN+rVV10 can choose the wrong magnetic order, or give one to a crystal that really has none."], "caution": "The crystal's structure or ground state is in some doubt; see the notes after the results.", "values": {"filled_shells": {"Cs 5p": {"electrons_per_atom": 6.0, "centre_eV": -8.55, "lower_mark_eV": -8.8, "upper_mark_eV": -8.4}, "Pu 6d": {"electrons_per_atom": 2.1, "centre_eV": null, "lower_mark_eV": null, "upper_mark_eV": -1.9}, "Pu 5f": {"electrons_per_atom": 5.3, "centre_eV": -0.53, "lower_mark_eV": -1.8, "upper_mark_eV": 0.0}, "Se 4p": {"electrons_per_atom": 4.9, "centre_eV": -2.32, "lower_mark_eV": -3.7, "upper_mark_eV": -1.3}}, "shares_within_0.3_eV_of_the_valence_band_top_percent": {"Pu 5f": 90, "Se 4p": 9, "Pu 6d": 1, "the rest": 1}, "shares_within_0.3_eV_of_the_conduction_band_bottom_percent": {"Pu 5f": 89, "Se 4p": 8, "Pu 6d": 1, "the rest": 2}, "shares_of_the_highest_filled_state_percent": {"Pu 5f": 98, "Se 4p": 2}, "shares_of_the_lowest_empty_state_percent": {"Pu 5f": 91, "Se 4p": 4, "Pu 6d": 1, "the rest": 3}}, "structure": {"cell": {"a": 4.359, "b": 15.621, "c": 11.316}, "sites": [["Cs", "4c", 0, 0.2593, 0.25], ["Mg", "4c", 0, 0.5377, 0.25], ["Pu", "4a", 0, 0, 0], ["Se", "4c", 0, 0.9456, 0.25], ["Se", "8f", 0, 0.3806, 0.5566]], "relaxed_in": "r²SCAN+rVV10", "starting_structure": "a calculated one from the Alexandria database"}, "ground_state": {"method": "r²SCAN+rVV10", "program": "our DFT code", "energy_above_hull_meV_per_atom": 13, "magnetic_order": "antiferromagnetic"}, "notes_on_the_results": {"notes": ["Part of Pu 6d lies far down, among the s bands, which pull its lower mark down to −12.4 eV, and can pull its centre too, which comes out at −4.37 eV, so neither is given as a value.", "The highest energy at which Cs 5p holds most of the states is −8.34 eV, and the next band begins 3.65 eV above that.", "The remaining notes are on the crystal's structure and ground state.", "The ground state's moments on plutonium are the spins alone, without the orbital moments that spin–orbit coupling brings. The real moments on plutonium, and their order, may be quite different, or they may vanish.", "The ground state's band edges weren't searched for again with spin–orbit coupling, so its gap with that may be too wide."]}, "run_times": {"this_property": ["Our DFT code, r²SCAN+rVV10 single point with density of states (24 atoms, 36 k-points, 245-point k-mesh for the density of states, spin-polarised): 4.0 min on 16 vCPUs (Intel Xeon)."]}}